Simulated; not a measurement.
{"formula": "Al2CrS4", "space_group": "I-4", "property": "phonon spectrum", "method": {"name": "harmonic phonons by finite displacements in r²SCAN", "program": "The DFT code for the forces and phonopy 4.13 for the dynamical matrices, with our own scripts for the force constants, their interpolation and the sums", "known_error": "In our tests of r²SCAN on magnetic insulators, mostly with a U, the highest optical frequency at Γ, without any longitudinal shift, was typically 1% from the measured one and at worst 35% (17 crystals), and the entropy, which lacks the spins' part, up to 22% too low (4). Those tests had phonopy's usual interpolation, and not this one, which hasn't been tested against measurement. It's least sure for the softest sound waves, which it can make too stiff or too soft, and so for the displacements, above all in layers, chains or molecules."}, "notes": ["The force constants are from frozen waves at 8 distinct wavevectors, on a superlattice that is at least 11 Å across.", "Its magnetic state has less symmetry than its space group, as has any distortion that comes with it, which can split modes, and where it makes two kinds of one named point, the softer is listed.", "The LO–TO splitting is from Born charges and ε∞ found by perturbation theory with PBEsol+U, on the crystal as relaxed in PBEsol+U, with a U of 2.8 eV on Cr, so the longitudinal modes and the highest frequency are less sure than the rest.", "The optical frequencies at Γ are without the shift of the longitudinal modes.", "The sums over the modes are given whether or not the crystal survives to each temperature, and leave out anharmonicity, thermal expansion and the spins' part.", "An instability between the calculated wavevectors could be missed, as could a weak one to a uniform strain.", "The Debye temperature is that of a Debye spectrum with the same mean frequency, and can lie far from the usual one, which rests on the sound waves.", "Wavevectors q are in the reciprocal axes of the conventional cell.", "The remaining notes are on the crystal's structure and ground state.", "r²SCAN can choose the wrong magnetic order, or give one to a crystal that really has none."], "caution": "The crystal's structure or ground state is in some doubt; see the notes after the results.", "structure": {"cell": {"a": 5.701, "c": 9.43}, "sites": [["Al", "2a", 0, 0, 0], ["Al", "2c", 0, 0.5, 0.25], ["Cr", "2b", 0, 0, 0.5], ["S", "8g", 0.2265, 0.2494, 0.1253]], "relaxed_in": "r²SCAN", "starting_structure": "a calculated one from the Alexandria database"}, "values": {"has_imaginary_modes": false, "highest_frequency_cm-1": 503, "optical_frequencies_at_gamma_cm-1": [110, 127, 128, 185, 185, 194, 200, 273, 273, 294, 304, 372, 407, 426, 438, 438, 451, 451], "highest_longitudinal_frequency_at_gamma_cm-1": 503, "frequencies_at_zone_boundary_cm-1": {"q = (1/2, 0, 1/2)": [44, 81, 103, 108, 136, 141, 146, 172, 203, 223, 237, 264, 298, 324, 354, 411, 420, 449, 456, 465, 487], "q = (1/2, 1/2, 0)": [54, 90, 96, 104, 123, 129, 140, 159, 196, 229, 259, 281, 281, 331, 353, 418, 434, 443, 456, 459, 468], "q = (0, 0, 1)": [75, 92, 92, 122, 122, 138, 151, 151, 169, 196, 270, 275, 275, 332, 354, 444, 444, 448, 451, 467, 467]}, "dispersion_cm-1": {"(ζ, 0, 0)": {"ζ = 0": [0, 0, 0, 110, 127, 128, 185, 185, 194, 200, 273, 283, 294, 304, 372, 407, 426, 438, 444, 451, 503], "ζ = 1/4*": [35, 49, 71, 101, 124, 141, 169, 178, 199, 203, 266, 275, 297, 313, 365, 407, 420, 447, 448, 454, 499], "ζ = 1/2*": [48, 86, 98, 108, 121, 144, 152, 175, 199, 217, 249, 262, 297, 325, 352, 415, 421, 450, 456, 460, 489], "ζ = 3/4*": [59, 97, 106, 114, 121, 130, 148, 163, 186, 215, 255, 266, 288, 331, 350, 433, 435, 448, 456, 463, 474], "ζ = 1": [75, 92, 92, 122, 122, 138, 151, 151, 169, 196, 270, 275, 275, 332, 354, 444, 444, 448, 451, 467, 467]}, "(ζ, ζ, 0)": {"ζ = 0": [0, 0, 0, 110, 127, 128, 185, 185, 194, 200, 273, 283, 294, 304, 372, 407, 426, 438, 444, 451, 503], "ζ = 1/8*": [33, 37, 50, 104, 126, 135, 176, 180, 198, 202, 270, 276, 298, 309, 368, 407, 424, 441, 447, 452, 500], "ζ = 1/4*": [54, 69, 86, 101, 123, 137, 159, 171, 199, 207, 259, 278, 299, 316, 363, 409, 424, 444, 449, 456, 491], "ζ = 3/8*": [56, 90, 97, 106, 120, 133, 140, 164, 197, 222, 255, 280, 291, 325, 357, 415, 430, 444, 451, 460, 477], "ζ = 1/2": [54, 90, 96, 104, 123, 129, 140, 159, 196, 229, 259, 281, 281, 331, 353, 418, 434, 443, 456, 459, 468]}, "(0, 0, ζ)": {"ζ = 0": [0, 0, 0, 114, 127, 127, 185, 185, 194, 212, 273, 273, 304, 304, 372, 414, 438, 438, 451, 451, 467], "ζ = 1/4*": [29, 29, 38, 111, 127, 127, 180, 180, 191, 211, 274, 274, 298, 307, 371, 417, 440, 440, 453, 453, 466], "ζ = 1/2*": [57, 57, 70, 108, 126, 126, 169, 169, 184, 208, 276, 276, 286, 316, 367, 427, 443, 443, 458, 458, 462], "ζ = 3/4*": [77, 81, 81, 123, 124, 124, 157, 157, 176, 201, 274, 276, 276, 326, 359, 439, 443, 443, 458, 464, 464], "ζ = 1": [75, 92, 92, 122, 122, 138, 151, 151, 169, 196, 270, 275, 275, 332, 354, 444, 444, 448, 451, 467, 467]}}, "density_of_states": {"bin_width_cm-1": 40, "percent_of_modes": [1, 6, 13, 14, 8, 6, 10, 6, 7, 1, 9, 17, 2]}, "mean_frequency_cm-1": 262, "mean_frequency_by_element_cm-1": {"Al": 330, "Cr": 164, "S": 253}, "debye_temperature_of_the_mean_frequency_K": 503, "widest_gap_cm-1": 35, "branch_groups": [{"branches": 14, "range_cm-1": [0, 333], "kinetic_energy_percent": {"S": 61, "Cr": 21, "Al": 18}}, {"branches": 1, "range_cm-1": [347, 372], "kinetic_energy_percent": {"S": 91}}, {"branches": 6, "range_cm-1": [407, 503], "kinetic_energy_percent": {"Al": 57, "S": 42}}], "zero_point_energy_meV_per_atom": 48.8, "vibrational_free_energy_meV_per_atom": {"50 K": 48, "100 K": 46, "200 K": 33, "298 K": 10, "600 K": -97, "1000 K": -297}, "vibrational_entropy_J_per_K_mol_atoms": {"50 K": 2.4, "100 K": 7.6, "200 K": 17.7, "298 K": 25.6, "600 K": 41.6, "1000 K": 54.0}, "isochoric_heat_capacity_J_per_K_mol_atoms": {"50 K": 4.7, "100 K": 10.8, "200 K": 18.2, "298 K": 21.3, "600 K": 23.9, "1000 K": 24.6}, "isochoric_specific_heat_at_298_K_J_per_g_K": 0.637, "mean_on_site_force_constant_N_per_m": {"Al": 208, "Cr": 109, "S": 153}, "rms_displacement_along_one_axis_at_298_K_Å": {"Al": 0.103, "Cr": 0.128, "S": 0.11}, "rms_displacement_along_one_axis_at_0_K_Å": {"Al": 0.053, "Cr": 0.054, "S": 0.055}, "rms_displacement_by_axis_at_298_K_Å": {"Al": {"c": 0.106, "perpendicular to c": 0.101}, "Cr": {"c": 0.174, "perpendicular to c": 0.098}, "S": {"c": 0.119, "perpendicular to c": 0.105}}}, "ground_state": {"method": "r²SCAN", "program": "dft", "energy_above_hull_meV_per_atom": 64, "magnetic_order": "antiferromagnetic"}, "notes_on_the_results": {"notes": ["For the interpolation, each force constant, apart from the dipoles' part, which is summed by Ewald's method, is shared among its pair's periodic images, with weights that fall as the seventh power of their distance, and the shares are then adjusted to meet Born and Huang's conditions of rotational invariance and zero stress. That leaves the modes at the superlattice's own wavevectors as they were calculated.", "The zone's boundary is listed only where a wave doubles the cell. The softest mode there has 51% of its kinetic energy on Cr, 35% on S and 14% on Al. Cr moves furthest.", "The forces are those of its calculated antiferromagnetic order at 0 K.", "The dispersion's lines are in the reciprocal axes of the conventional cell, and run from Γ up to the wave that doubles the primitive cell. A point with * is interpolated, which is least sure for the lowest branches, and can make a real mode imaginary, or an imaginary one real. At ζ = 0 the longitudinal modes have their shift for that direction. The moments make some equivalent directions unlike. Each line is only one of those, and its indices don't say which.", "The remaining notes are on the crystal's structure and ground state.", "Another structure of this formula, one from the Materials Project in space group Imma, lies 31 meV per atom below the crystal.", "Without a U, the gap in r²SCAN of a compound with moments on an open d shell can be several times too narrow."]}, "run_times": {"this_property": ["r²SCAN single point, 190 runs (spin-polarised): from 18 s (14 atoms, 192 k-points) to 2.6 min (28 atoms, 96 k-points) on 16 vCPUs, summing to 2.9 h.", "PBEsol+U single point, 4 runs (14 atoms, spin-polarised): from 5 s (24 k-points, light settings) to 15 s (32 k-points) on 4 vCPUs (AMD EPYC), summing to 33 s.", "PBEsol+U single point (14 atoms, 144 k-points, spin-polarised): 13 s on 16 vCPUs (AMD EPYC).", "PBEsol+U search for the lowest filling of the orbitals, 2 runs (14 atoms, 12 k-points, spin-polarised, light settings): 4 to 6 s each on 4 vCPUs (AMD EPYC).", "PBEsol+U relaxation (14 atoms, 32 k-points, spin-polarised, 6 steps): 13 s on 16 vCPUs (AMD EPYC).", "PBEsol+U single point with band energies, 3 runs (14 atoms, 144 k-points, spin-polarised): from 16 s (bands at 17 k-points) to 32 s (bands at 35 k-points) on 16 vCPUs, summing to 73 s.", "PBEsol+U DFPT permittivity and Born charges with their ground state (14 atoms, 90 k-points, further k-points of its own for the field's response, spin-polarised): 33 s on 16 vCPUs (AMD EPYC).", "phonopy, phonon spectrum and thermal properties from given force constants (7 atoms): 4 s on 4 vCPUs (AMD EPYC).", "phonopy, phonon spectrum and thermal properties from given force constants (7 atoms): 15 s on 1 vCPU (Intel Xeon).", "phonopy, phonon density of states from given force constants (7 atoms): 6 s on 1 vCPU (Intel Xeon).", "phonopy, phonon dispersion from given force constants (7 atoms): 1 s on 1 vCPU (Intel Xeon).", "Together these used 47 vCPU-hours."]}}